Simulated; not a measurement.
{"formula": "Zr3AuN", "space_group": "Cmcm", "property": "Mössbauer parameters", "of": {"nucleus": "197Au"}, "method": {"name": "r²SCAN", "program": "dft", "known_error": "Those of linear gold(I) were 11 to 38% too small, and those of square-planar gold(III) up to 1.9 mm/s off, most of all where the measured one is near zero."}, "notes": ["Spin–orbit coupling is left out, which can move the gradients at and beside Au. In our tests it moved some heavy elements' by next to nothing, and Bi's in Bi₂Se₃ by over half.", "The line was fitted to shifts from −1.47 to +2.45 mm/s, so one outside that range may be further off."], "structure": {"cell": {"a": 3.371, "b": 11.534, "c": 9.031}, "sites": [["Zr", "4c", 0, 0.048, 0.25], ["Zr", "8f", 0, 0.3746, 0.0483], ["Au", "4c", 0, 0.751, 0.25], ["N", "4a", 0, 0, 0]], "relaxed_in": "r²SCAN", "starting_structure": "a calculated one from the Open Quantum Materials Database"}, "values": {"sites": {"Au": {"isomer_shift_mm_per_s": null, "quadrupole_splitting_mm_per_s": 3.59, "Vzz_1e21_V_per_m2": 32.1, "asymmetry": 0.59, "Vzz_axis": "along a"}}}, "ground_state": {"method": "r²SCAN", "program": "dft", "energy_above_hull_meV_per_atom": 0, "magnetic_order": "none"}, "notes_on_the_results": {"notes": ["The parameters are for atoms at rest. Velocities are for the γ ray of 77.3 keV. The splitting has the sign of eQVzz, for the ground level's tabulated quadrupole moment Q of +547 mb (Stone, IAEA, INDC(NDS)-0833, 2021).", "At Au the isomer shift comes out as +6.39 mm/s.", "By Löwdin's projections in the DFT code, Au's d orbitals hold 9.47 electrons, and dxy + dx²−y² − (dxz + dyz)/2 − dz² is −0.05, with z along the axis of Vzz. These counts move charge from anions to cations, so they compare only between sites with like neighbours, and to about 0.03 electron. A positive imbalance makes Vzz more positive, but uneven p orbitals, which aren't counted, often outweigh it.", "The isomer shift is against a source in Pt, from the density at the nucleus by a straight line that is fitted to the measured shifts of 12 sites. It misses those by nearly a fifth of their range, so the shift isn't given as a value."]}, "run_times": {"this_property": ["r²SCAN single point with electric field gradients (10 atoms, 2,304 k-points): 2.8 min on 4 vCPUs (Intel Xeon).", "r²SCAN single point with electric field gradients on a coarser k-mesh as a check (10 atoms, 1,176 k-points): 43 s on 4 vCPUs (Intel Xeon).", "r²SCAN single point (10 atoms, 576 k-points): 55 s on 4 vCPUs (Intel Xeon).", "Together these used 18 vCPU-minutes."]}}